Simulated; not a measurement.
{"material": "amorphous SiO₂/largely crystalline HfO₂ with an oxide layer of 75% Sr and 25% Tc", "family": "dipole layers between amorphous silica and largely crystalline hafnia", "design": {"dopant": "Tc", "codopant": "Sr", "share": 75}, "added_cations_1e14_per_cm2": {"Sr": 5.44, "Tc": 1.81}, "method": "Learned potentials made this structure. NEP89 quenched the two films, and PET-MAD relaxed them, and then, with every mass set to 25 u, melted the middle of the stack at 5000 K, held it at 3200 K for 4.5 ps, cooled it to 1400 K in 9 ps and then to 100 K, and relaxed it. r²SCAN at 500 eV (PAW, Γ point, dipole correction) then relaxed it for up to 12 steps, towards 0.12 eV/Å. Atoms tagged 0 stayed where the potentials put them, and those tagged 2 moved as one body. The undoped stacks' and crystalline oxides' values were calculated beforehand in the DFT code, with the same PAW files. A threshold shift is the vacuum step of a blank, which is the same stack with a layer of HfO₂, less this stack's. In trials with Tc alone, no chain of bonds joined the silica to the hafnia in 8 of 11 cells. The shift of such a cell is that of two separate faces with the oxide between them, and not of a bonded gate stack.", "check_against_measurements": "This method missed its check: for six elements, differences between mean shifts were 0.32 V off, where 0.25 was allowed and predicting no change gives 0.44. That supports a large change's direction, and not its size. The other quantities are unchecked. Measured with Sr alone, in other stacks: the most negative of five caps of unknown dose (Kirsch et al., Applied Physics Letters, 2008), whose shifts were 0.25 to 0.6 V in size (Sivasubramani et al., VLSI Symposium 2007). No measured shift was compared for Tc.", "limits": "There is no silicon channel, gate metal or fixed charge, and the layer was put at the interface by hand. The potentials have no explicit long-range electrostatics. PET-MAD's energies favour large dipoles more than r²SCAN's do, so it probably exaggerates differences between layers. The slab's free faces can set its gap. The melt's height is fixed by an assumed volume for each oxide, which the added thickness mostly repeats.", "note": "This is one small glass. Its step scatters from glass to glass by 0.6 to 1.2 V, depending on the layer, so only the mean of many is a prediction. A state's shares are as the DFT code divides it among the atoms, and another division would give other shares.", "zero_of_the_shifts": "The blank only adds HfO₂ to HfO₂, which should shift nothing, yet its vacuum step lies 0.26 ± 0.05 V from that of the stack with no layer, for an unknown cause. So the zero of these shifts is unsure by about that much, and those from the blank were mostly more negative than the measured ones.", "threshold_shift_of_all_cells_V": {"mean": -0.883, "standard_error": 0.09, "cells": 110, "mean_from_the_stack_with_no_layer": -0.602}, "r2SCAN": {"vacuum_step_hafnia_less_silica_eV": -0.552, "slab_gap_eV": 0.602, "highest_filled_state_shares": {"Si": 0.0, "O": 0.96, "Hf": 0.04, "Sr": 0.0, "Tc": 0.0}, "lowest_empty_state_shares": {"Si": 0.01, "O": 0.5, "Hf": 0.0, "Sr": 0.01, "Tc": 0.49}, "threshold_shift_V": -0.841, "largest_force_left_eV_per_angstrom": 0.24, "dopants": {"Sr": {"effective_coordination_number": 5.1, "oxygen_bond_angstrom": 2.513, "share_of_its_oxygens_on_Si": 0.41, "share_of_its_oxygens_on_Hf": 0.56}, "Tc": {"effective_coordination_number": 4.16, "oxygen_bond_angstrom": 1.746, "share_of_its_oxygens_on_Si": 0.11, "share_of_its_oxygens_on_Hf": 0.33}}, "Si_O_Si_bridges": 43, "oxygens_on_one_Si": 10, "O_O_bonds": 0}, "structure_from_the_learned_potentials": {"cell_angstrom": [10.5, 10.5, 30.0], "elements": "Si O O O O O O O O O Si Si O Si O O O O O Si O O Si Si Si O O Si O O O O O Si Si Si Si O O O Si O Si O O Si O Si O O O O O O O Si Si O O Si O Si Si O O Si O O O O O Si Hf Hf O Hf Hf O O O Hf O Hf O O O O O O O O O O O Hf Hf O O O O O O O O O O O Hf O O O Hf O Hf Hf O Hf O O Hf O Hf Hf O O Hf O O Hf O O Hf Hf O Hf O O O Hf O Hf O O Hf O O Sr O Sr O O Tc Sr O O O O O Sr O O Sr O Sr Tc", "tags": "010010000000111110100001100110100011110101010110101010110010011000011110111212122212222222211122112221121221121212111212122211122111212111121221111111111111111111111", "positions_angstrom": [[1.001, 0.464, 6.373], [0.757, 9.563, 10.2], [0.733, 9.462, 5.746], [10.414, 1.648, 6.032], [3.508, 7.232, 13.823], [9.079, 9.995, 8.71], [3.467, 5.588, 7.585], [7.79, 6.24, 5.385], [2.524, 7.428, 5.76], [0.857, 7.606, 7.698], [3.625, 1.691, 6.837], [9.263, 5.832, 5.968], [9.075, 10.308, 14.924], [3.733, 8.752, 13.104], [7.473, 2.305, 10.274], [6.096, 1.649, 12.65], [8.026, 3.656, 12.854], [1.061, 4.887, 7.935], [2.895, 3.063, 11.969], [0.24, 6.236, 8.328], [2.949, 3.075, 7.324], [9.174, 3.035, 8.065], [0.988, 7.881, 6.096], [8.072, 4.921, 11.761], [3.827, 4.085, 11.157], [4.939, 6.402, 5.437], [7.831, 2.153, 6.007], [0.926, 9.212, 11.727], [0.241, 6.417, 9.927], [4.55, 7.909, 7.517], [4.864, 1.51, 10.359], [6.599, 3.22, 8.065], [0.977, 0.293, 7.979], [2.572, 4.368, 8.198], [7.5, 3.709, 14.481], [10.499, 0.202, 9.276], [2.819, 5.785, 13.218], [7.186, 9.077, 10.588], [10.41, 6.859, 5.375], [7.12, 6.113, 12.272], [3.802, 6.824, 6.552], [10.437, 7.969, 12.075], [9.294, 2.764, 6.441], [8.109, 4.651, 10.109], [5.089, 1.95, 6.169], [5.665, 8.465, 10.726], [3.026, 4.304, 9.746], [7.906, 3.385, 9.042], [0.433, 10.463, 12.704], [3.947, 0.714, 8.07], [4.059, 9.99, 14.004], [9.305, 6.053, 7.592], [10.389, 1.51, 10.155], [6.349, 5.993, 7.547], [1.549, 5.998, 12.245], [6.086, 2.245, 11.165], [7.565, 9.588, 9.041], [6.233, 4.165, 5.61], [9.651, 5.338, 12.01], [6.339, 5.727, 5.94], [6.504, 0.295, 8.815], [4.948, 0.369, 9.261], [0.19, 6.463, 11.535], [2.498, 0.951, 5.925], [7.126, 8.416, 8.022], [6.422, 2.822, 6.478], [9.533, 4.225, 5.716], [4.005, 5.476, 12.102], [5.642, 7.112, 9.837], [5.426, 3.762, 11.11], [4.602, 9.464, 10.013], [5.906, 7.376, 8.252], [1.733, 5.349, 20.117], [8.817, 3.517, 20.232], [9.165, 6.985, 16.852], [8.784, 7.125, 24.196], [4.853, 7.94, 20.474], [1.78, 8.379, 22.612], [3.617, 9.514, 21.0], [1.783, 0.404, 22.806], [3.533, 9.791, 23.095], [5.283, 8.379, 22.614], [5.774, 6.442, 13.72], [0.036, 5.975, 24.619], [3.533, 3.168, 24.567], [8.783, 5.652, 22.81], [0.033, 8.415, 24.568], [5.281, 3.128, 22.61], [7.029, 3.167, 24.566], [7.032, 8.417, 24.571], [3.534, 0.728, 24.62], [8.846, 5.782, 19.27], [8.738, 3.37, 18.134], [6.573, 6.913, 20.535], [3.533, 4.54, 23.095], [0.033, 9.79, 23.098], [0.345, 7.138, 20.45], [8.584, 4.597, 15.289], [0.034, 3.166, 24.564], [7.032, 0.728, 24.625], [1.783, 3.13, 22.61], [7.312, 9.556, 20.975], [10.06, 1.847, 20.434], [3.534, 5.977, 24.622], [3.843, 1.916, 20.601], [8.782, 8.379, 22.614], [5.285, 0.403, 22.806], [1.674, 2.003, 20.591], [5.624, 2.98, 18.49], [5.282, 5.654, 22.807], [6.066, 4.527, 14.358], [7.032, 9.79, 23.1], [7.251, 2.37, 15.386], [1.784, 7.124, 24.194], [5.115, 3.391, 20.478], [0.031, 4.487, 21.018], [7.283, 1.803, 17.668], [8.782, 0.403, 22.811], [4.406, 5.791, 16.032], [5.284, 1.875, 24.194], [8.85, 8.55, 19.188], [8.783, 1.875, 24.195], [5.282, 7.125, 24.196], [7.031, 5.978, 24.62], [4.143, 3.14, 16.417], [8.502, 5.147, 17.209], [4.979, 8.579, 18.617], [0.034, 0.727, 24.621], [1.784, 1.876, 24.193], [7.491, 1.787, 19.859], [10.443, 9.752, 21.042], [1.691, 8.925, 20.362], [7.032, 4.54, 23.095], [8.565, 0.329, 18.035], [0.034, 4.54, 23.094], [1.823, 3.462, 19.387], [7.021, 4.193, 20.982], [1.894, 0.35, 19.58], [8.789, 0.172, 20.034], [1.786, 5.654, 22.804], [10.37, 7.3, 18.422], [3.529, 8.418, 24.565], [8.782, 3.129, 22.612], [8.414, 7.422, 20.735], [2.702, 4.692, 14.319], [1.201, 9.446, 15.352], [7.168, 8.695, 17.327], [6.539, 5.132, 17.262], [4.093, 2.63, 14.0], [6.417, 7.773, 14.879], [3.038, 7.118, 20.116], [0.222, 0.051, 14.541], [0.465, 2.816, 11.942], [6.058, 0.409, 16.961], [0.705, 1.662, 14.819], [3.981, 5.07, 18.518], [3.616, 4.631, 21.011], [1.262, 5.865, 18.224], [6.459, 0.034, 14.431], [5.146, 8.251, 12.267], [2.459, 8.895, 12.11], [4.179, 0.511, 18.681], [1.336, 8.631, 18.36], [3.116, 7.369, 17.423], [4.831, 4.526, 17.149]]}, "structure_after_r2SCAN": {"cell_angstrom": [10.5, 10.5, 30.0], "elements": "Si O O O O O O O O O Si Si O Si O O O O O Si O O Si Si Si O O Si O O O O O Si Si Si Si O O O Si O Si O O Si O Si O O O O O O O Si Si O O Si O Si Si O O Si O O O O O Si Hf Hf O Hf Hf O O O Hf O Hf O O O O O O O O O O O Hf Hf O O O O O O O O O O O Hf O O O Hf O Hf Hf O Hf O O Hf O Hf Hf O O Hf O O Hf O O Hf Hf O Hf O O O Hf O Hf O O Hf O O Sr O Sr O O Tc Sr O O O O O Sr O O Sr O Sr Tc", "tags": "010010000000111110100001100110100011110101010110101010110010011000011110111212122212222222211122112221121221121212111212122211122111212111121221111111111111111111111", "positions_angstrom": [[1.001, 0.464, 6.373], [0.767, 9.593, 10.208], [0.733, 9.462, 5.746], [10.414, 1.648, 6.032], [3.423, 7.208, 13.849], [9.079, 9.995, 8.71], [3.467, 5.588, 7.585], [7.79, 6.24, 5.385], [2.524, 7.428, 5.76], [0.857, 7.606, 7.698], [3.625, 1.691, 6.837], [9.263, 5.832, 5.968], [9.025, 9.784, 14.667], [3.745, 8.684, 13.113], [7.467, 2.31, 10.231], [6.083, 1.649, 12.57], [8.226, 3.496, 12.473], [1.061, 4.887, 7.935], [2.9, 3.037, 11.914], [0.24, 6.236, 8.328], [2.949, 3.075, 7.324], [9.174, 3.035, 8.065], [0.988, 7.881, 6.096], [8.195, 4.906, 11.61], [3.832, 4.081, 11.143], [4.939, 6.402, 5.437], [7.831, 2.153, 6.007], [0.978, 9.246, 11.727], [0.247, 6.488, 9.907], [4.55, 7.909, 7.517], [4.851, 1.531, 10.317], [6.599, 3.22, 8.065], [0.977, 0.293, 7.979], [2.572, 4.368, 8.198], [7.848, 3.504, 14.109], [10.496, 0.214, 9.276], [2.786, 5.747, 13.235], [7.168, 9.07, 10.59], [10.41, 6.859, 5.375], [7.178, 6.0, 12.159], [3.802, 6.824, 6.552], [10.502, 8.0, 12.102], [9.294, 2.764, 6.441], [8.184, 4.692, 9.981], [5.089, 1.95, 6.169], [5.645, 8.449, 10.72], [3.023, 4.348, 9.75], [7.906, 3.385, 9.042], [0.511, 10.499, 12.746], [3.947, 0.714, 8.07], [4.111, 9.887, 14.053], [9.305, 6.053, 7.592], [10.373, 1.52, 10.152], [6.349, 5.993, 7.547], [1.653, 6.035, 12.117], [6.079, 2.266, 11.102], [7.565, 9.588, 9.041], [6.233, 4.165, 5.61], [9.727, 5.377, 11.954], [6.339, 5.727, 5.94], [6.504, 0.295, 8.815], [4.947, 0.365, 9.252], [0.257, 6.512, 11.51], [2.498, 0.951, 5.925], [7.126, 8.416, 8.022], [6.422, 2.822, 6.478], [9.533, 4.225, 5.716], [4.06, 5.401, 12.206], [5.63, 7.102, 9.83], [5.429, 3.781, 11.037], [4.601, 9.47, 10.018], [5.906, 7.376, 8.252], [2.356, 5.286, 19.443], [9.468, 3.439, 19.583], [9.779, 6.885, 16.166], [9.425, 7.059, 23.519], [5.46, 7.765, 19.863], [2.422, 8.313, 21.934], [4.28, 9.414, 20.315], [2.425, 0.338, 22.129], [4.174, 9.725, 22.418], [5.924, 8.313, 21.936], [5.852, 6.226, 13.632], [0.678, 5.909, 23.942], [4.174, 3.102, 23.889], [9.425, 5.586, 22.132], [0.674, 8.349, 23.891], [5.923, 3.063, 21.933], [7.67, 3.101, 23.888], [7.674, 8.352, 23.894], [4.176, 0.662, 23.943], [9.48, 5.749, 18.612], [9.315, 3.323, 17.502], [7.237, 6.846, 19.871], [4.175, 4.474, 22.418], [0.674, 9.724, 22.42], [0.948, 7.072, 19.762], [8.993, 4.425, 14.763], [0.675, 3.101, 23.887], [7.674, 0.662, 23.947], [2.425, 3.064, 21.933], [8.005, 9.477, 20.282], [10.701, 1.773, 19.751], [4.175, 5.911, 23.945], [4.518, 1.894, 19.892], [9.424, 8.313, 21.936], [5.926, 0.338, 22.128], [2.303, 1.958, 19.92], [6.409, 3.111, 17.755], [5.923, 5.588, 22.129], [6.382, 4.23, 14.184], [7.674, 9.724, 22.422], [7.846, 2.097, 14.904], [2.426, 7.058, 23.516], [5.759, 3.366, 19.836], [0.662, 4.406, 20.333], [7.999, 1.657, 17.042], [9.424, 0.337, 22.133], [4.829, 5.566, 15.423], [5.925, 1.809, 23.516], [9.51, 8.499, 18.481], [9.424, 1.81, 23.518], [5.924, 7.059, 23.518], [7.673, 5.912, 23.942], [4.488, 3.047, 16.194], [9.006, 5.119, 16.646], [5.569, 8.401, 18.017], [0.675, 0.662, 23.943], [2.426, 1.811, 23.516], [8.121, 1.645, 19.156], [11.074, 9.663, 20.367], [2.325, 8.841, 19.705], [7.673, 4.475, 22.418], [9.388, 0.287, 17.294], [0.676, 4.475, 22.417], [2.481, 3.401, 18.704], [7.669, 4.102, 20.3], [2.53, 0.287, 18.954], [9.484, 0.07, 19.337], [2.427, 5.589, 22.126], [11.014, 7.219, 17.724], [4.17, 8.352, 23.888], [9.424, 3.063, 21.934], [9.078, 7.394, 20.066], [2.525, 4.611, 14.261], [1.228, 9.349, 15.232], [7.695, 8.47, 16.787], [7.046, 5.378, 16.716], [4.092, 2.528, 13.9], [6.49, 7.685, 14.63], [3.616, 7.032, 19.506], [0.116, -0.103, 14.553], [0.454, 2.868, 11.933], [6.65, 0.276, 16.538], [0.357, 1.495, 15.017], [4.644, 5.108, 18.02], [4.266, 4.58, 20.359], [1.923, 5.811, 17.564], [6.574, -0.137, 14.118], [5.116, 8.178, 12.239], [2.513, 8.939, 12.087], [4.844, 0.296, 18.191], [1.979, 8.563, 17.71], [3.76, 7.34, 16.734], [5.424, 4.422, 16.683]]}, "run_times": ["melt and quench of 2 cells with the learned potential PET-MAD, 64 runs (165 atoms): 2,570 to 5,866 s each on 4 vCPUs (AMD EPYC, Intel Xeon).", "r²SCAN relaxation, 127 runs (165 atoms): 171 to 1,228 s each on 16 vCPUs (AMD EPYC, Intel Xeon).", "HSE06 single point, 4 runs (165 atoms): 699 to 2,235 s each on 16 vCPUs (AMD EPYC, Intel Xeon)."]}